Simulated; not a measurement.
{"material": "amorphous Hf₉₃Mg₇ oxynitride with 23% N", "family": "amorphous high-κ oxides", "design": {"base": "Hf", "second": "Mg", "second_percent": 7, "third": null, "third_percent": 0, "fourth": null, "fourth_percent": 0, "nitrogen": 23}, "nominal_atomic_percent": {"Hf": 34.05, "Mg": 2.56, "N": 14.58, "O": 48.8}, "method": "One cell of this glass, which learned potentials quenched from the melt and DFT then relaxed. One cell's values scatter about the glass's. Springs kept the hot anions from pairing. So fast a quench leaves more disorder than a real glass has, and the composition may really crystallise or unmix. VASP then calculated the cells in r²SCAN+rVV10 at one k-point, without spin. A cell counts as relaxed if no force is over 0.15 eV/Å. A learned potential proposes how the ions follow a strain or a field, and directions in which it slides are pinned. That can leave one cell's modulus a fifth too high. The moduli are Voigt's averages, an upper bound. Neighbours are counted within 1.32 times the cation's usual distance to its three nearest anions, and their means are over the cations. The mean bond length averages each kind of bond's median. The formation energy is from the elements' crystals and molecules, whose runs had their own cutoff and k-meshes, with no correction. The electrons' responses are plain r²SCAN's. The spectrum is of independent electrons on a finer mesh, with the empty bands raised by HSE06's shift. Tauc's line is fitted where α is 30,000 to 200,000 per cm, and no gap is given where it ends well below the cells' lowest transitions. The index is at 633 nm, from ε∞ in a finite field, with that spectrum's dispersion.", "check_against_measurements": {"summary": "Against measurements on dense films and bulk glasses of oxides and oxynitrides, this method's mean error, and its root-mean-square error in a change, were: density 1% low and 5% (45 cases); Young's modulus 18% low and 21% (29 cases); index 1% high and 3% (34 cases); dielectric constant κ 3% low and 37% (76 cases); Tauc gap 13% low and 23% (31 cases, and 1 with no value). Over amorphous materials of all sorts, they were 1% high and 2% for 50 bond lengths, and 1% high and 13% for 53 coordination numbers. No formation energy or thermal conductivity was compared.", "properties": {"density": {"bar": "met", "least_change_taken_as_resolved": "12%"}, "Young's modulus": {"bar": "missed, with an error in a change of 21% (23% among films), against a bar of 11% and 64% for predicting no change", "least_change_taken_as_resolved": "26%"}, "refractive index": {"bar": "missed, with an error in a change of 4.1% among films, against a bar of 3.5% and 19% for predicting no change", "least_change_taken_as_resolved": "7%"}, "dielectric constant κ": {"bar": "missed, with an error in a change of 37% (45% among films), against a bar of 15% and 90% for predicting no change", "least_change_taken_as_resolved": "57%"}, "Tauc gap": {"bar": "missed, with an error in a change of 23%, against a bar of 9% and 39% for predicting no change", "least_change_taken_as_resolved": "26%"}, "mean bond length": {"bar": "missed, with an error in a change of 2.7% among films, against a bar of 2% and 22% for predicting no change", "least_change_taken_as_resolved": "4%"}, "mean coordination number": {"bar": "missed, with an error in a change of 13% (15% among films), against a bar of 10% and 69% for predicting no change", "least_change_taken_as_resolved": "17%"}}}, "atoms_in_the_cell": {"Hf": 33, "Mg": 2, "N": 14, "O": 47}, "density_g_per_cm3": 9.255, "youngs_modulus_gpa": 138.542, "mean_coordination": 6.029, "mean_bond_length_angstrom": 2.122, "formation_energy_ev_per_atom": -3.206, "static_dielectric_constant": 19.251, "refractive_index": 2.218, "tauc_gap_ev": 3.754, "bulk_modulus_gpa": 134.758, "shear_modulus_gpa": 52.136, "electronic_dielectric_constant": 4.705, "hse06_gap_between_levels_at_gamma_ev": 3.985, "failures": [], "structure_from_the_learned_potential": {"cubic_cell_side_angstrom": 10.723, "positions_angstrom": {"Hf": [[1.854, 10.572, 8.873], [6.79, 5.731, 2.747], [0.36, 2.15, 6.498], [1.395, 0.519, 3.736], [5.185, 7.432, 5.077], [3.605, 1.953, 5.942], [2.489, 5.689, 6.682], [3.981, 7.77, 1.756], [5.421, 5.351, 7.74], [4.584, 0.066, 3.323], [10.16, 4.756, 8.217], [5.54, 4.598, 0.097], [1.275, 7.226, 4.2], [7.379, 8.358, 10.651], [6.886, 2.399, 7.703], [9.32, 6.017, 0.798], [10.348, 9.706, 6.197], [9.57, 0.616, 1.655], [2.983, 2.039, 1.273], [9.305, 0.168, 9.238], [2.643, 2.993, 8.923], [8.116, 0.629, 4.439], [4.328, 8.042, 9.472], [1.03, 8.607, 1.048], [2.946, 9.351, 6.219], [0.011, 7.886, 8.902], [5.639, 10.268, 7.644], [8.755, 8.16, 3.328], [1.921, 5.481, 0.915], [3.813, 4.7, 3.802], [8.304, 4.043, 5.554], [0.755, 3.598, 3.537], [8.176, 7.452, 6.272]], "Mg": [[6.21, 2.648, 3.059], [10.587, 3.195, 0.463]], "N": [[1.821, 5.245, 4.638], [7.305, 7.046, 4.424], [2.11, 7.129, 2.351], [1.733, 2.314, 4.848], [0.633, 1.953, 2.185], [2.228, 1.484, 7.518], [3.342, 0.22, 4.912], [2.943, 7.521, 5.445], [7.805, 7.273, 1.7], [3.726, 9.719, 8.255], [10.537, 0.475, 7.655], [5.191, 1.497, 7.239], [2.876, 8.658, 0.138], [0.251, 9.6, 10.01]], "O": [[8.93, 7.228, 9.866], [1.143, 3.873, 7.509], [10.249, 0.682, 4.961], [6.627, 4.186, 6.641], [7.487, 4.186, 3.77], [6.203, 0.854, 4.091], [3.692, 4.103, 7.557], [9.662, 1.594, 10.549], [6.308, 7.024, 6.881], [3.664, 6.673, 8.085], [2.788, 0.204, 2.255], [8.925, 5.674, 6.832], [10.04, 7.643, 5.043], [7.464, 4.901, 0.935], [7.82, 2.087, 5.808], [2.295, 1.3, 10.238], [0.602, 6.786, 10.663], [4.872, 6.402, 3.235], [8.409, 10.015, 2.862], [9.279, 8.612, 7.69], [8.366, 10.035, 0.216], [4.491, 5.54, 5.672], [4.827, 1.595, 1.933], [6.251, 8.878, 8.984], [10.154, 3.575, 5.007], [4.809, 8.834, 3.298], [6.21, 3.751, 9.086], [5.341, 4.276, 2.183], [10.301, 7.404, 2.298], [1.206, 9.417, 4.863], [3.866, 5.952, 0.576], [0.778, 6.348, 7.775], [8.326, 9.542, 5.514], [5.155, 9.255, 5.996], [9.589, 4.562, 10.064], [9.308, 3.121, 7.502], [0.268, 10.005, 2.325], [4.553, 3.045, 4.479], [1.468, 4.0, 10.252], [7.498, 0.544, 8.358], [5.748, 6.232, 9.576], [0.028, 4.768, 1.808], [8.441, 1.798, 2.778], [5.478, 8.309, 0.554], [1.245, 8.981, 7.464], [2.592, 3.932, 2.255], [4.001, 3.228, 10.511]]}}, "structure_relaxed_by_dft": {"cubic_cell_side_angstrom": 10.731, "positions_angstrom": {"Hf": [[1.87, 10.571, 8.876], [6.8, 5.729, 2.748], [0.355, 2.156, 6.52], [1.407, 0.511, 3.747], [5.194, 7.433, 5.077], [3.602, 1.957, 5.939], [2.477, 5.705, 6.703], [3.998, 7.776, 1.768], [5.417, 5.352, 7.737], [4.585, 0.073, 3.315], [10.134, 4.756, 8.213], [5.537, 4.602, 0.092], [1.256, 7.221, 4.193], [7.385, 8.354, 10.655], [6.892, 2.406, 7.703], [9.342, 6.028, 0.795], [10.357, 9.71, 6.199], [9.585, 0.597, 1.639], [2.938, 2.046, 1.27], [9.306, 0.182, 9.239], [2.651, 2.984, 8.939], [8.142, 0.642, 4.428], [4.339, 8.045, 9.482], [1.048, 8.626, 1.043], [2.953, 9.348, 6.218], [0.01, 7.888, 8.91], [5.653, 10.265, 7.646], [8.769, 8.181, 3.331], [1.921, 5.473, 0.934], [3.818, 4.73, 3.807], [8.3, 4.05, 5.549], [0.754, 3.602, 3.553], [8.177, 7.463, 6.288]], "Mg": [[6.149, 2.666, 3.09], [10.588, 3.201, 0.486]], "N": [[1.823, 5.254, 4.642], [7.306, 7.056, 4.419], [2.119, 7.134, 2.343], [1.716, 2.311, 4.859], [0.687, 1.961, 2.168], [2.234, 1.478, 7.526], [3.333, 0.223, 4.9], [2.94, 7.513, 5.447], [7.838, 7.272, 1.699], [3.74, 9.721, 8.252], [10.558, 0.462, 7.657], [5.201, 1.482, 7.224], [2.893, 8.671, 0.133], [0.244, 9.603, 10.021]], "O": [[8.942, 7.231, 9.868], [1.115, 3.848, 7.58], [10.256, 0.679, 4.976], [6.633, 4.195, 6.647], [7.485, 4.172, 3.761], [6.221, 0.865, 4.064], [3.674, 4.111, 7.558], [9.681, 1.6, 10.552], [6.31, 7.034, 6.881], [3.663, 6.687, 8.086], [2.79, 0.185, 2.254], [8.924, 5.677, 6.815], [10.042, 7.649, 5.049], [7.464, 4.918, 0.917], [7.816, 2.096, 5.796], [2.315, 1.281, 10.232], [0.621, 6.802, 10.67], [4.884, 6.414, 3.242], [8.398, 10.035, 2.843], [9.282, 8.618, 7.691], [8.374, 10.038, 0.199], [4.499, 5.549, 5.673], [4.791, 1.629, 1.954], [6.269, 8.881, 8.994], [10.161, 3.597, 5.033], [4.822, 8.844, 3.302], [6.195, 3.761, 9.075], [5.338, 4.293, 2.185], [10.327, 7.413, 2.314], [1.211, 9.424, 4.875], [3.873, 5.957, 0.586], [0.769, 6.337, 7.778], [8.334, 9.547, 5.492], [5.136, 9.261, 5.989], [9.625, 4.571, 10.077], [9.281, 3.111, 7.517], [0.263, 10.01, 2.336], [4.549, 3.066, 4.493], [1.499, 3.952, 10.332], [7.502, 0.555, 8.362], [5.74, 6.241, 9.571], [0.021, 4.783, 1.824], [8.531, 1.806, 2.79], [5.49, 8.288, 0.559], [1.251, 8.976, 7.481], [2.589, 3.954, 2.284], [4.01, 3.229, 10.52]]}}, "run_times": ["melt and quench on the learned potential PET-MAD-S 1.6 (with VASP's single points, to correct its pressure), 6 runs (95 to 98 atoms): 5,753 to 8,447 s each on 4 vCPUs (AMD EPYC).", "r²SCAN+rVV10 relaxation in VASP, 6 runs (95 to 98 atoms): 296 to 729 s each on 16 vCPUs (AMD EPYC).", "r²SCAN response to a field in VASP, 4 runs (96 to 98 atoms): 1,093 to 2,179 s each on 16 vCPUs (AMD EPYC).", "r²SCAN+rVV10 force constants in VASP, 4 runs (96 to 98 atoms): 425 to 763 s each on 16 vCPUs (AMD EPYC, Intel Xeon).", "r²SCAN+rVV10 elastic constants in VASP, 5 runs (95 to 98 atoms): 997 to 2,513 s each on 16 vCPUs (AMD EPYC).", "HSE06 levels in VASP, 4 runs (96 to 98 atoms): 196 to 354 s each on 16 vCPUs (AMD EPYC, Intel Xeon).", "r²SCAN optical spectrum in VASP, 4 runs (96 to 98 atoms): 511 to 780 s each on 16 vCPUs (AMD EPYC).", "r²SCAN+rVV10 elastic constants in VASP, with no result: 1,072 s on 16 vCPUs (AMD EPYC)."]}